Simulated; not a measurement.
{"formula": "Rb2NiF6", "space_group": "Fm-3m", "property": "refractive index and optical absorption", "method": {"name": "r²SCAN+U by independent particles, moved to HSE06's gap, without excitons, local fields, phonons or spin–orbit coupling", "program": "dft"}, "notes": ["The onsets share the error of HSE06's gap. In our tests on eight compounds of Cr, Fe, Co or Ni without moments, HSE06's gap was always wider than the measured one, by 0.5 to 2.3 eV, about as much as it lay above plain r²SCAN's.", "The remaining notes are on the crystal's structure and ground state.", "In a compound of low-spin Fe, Co or Ni without moments, the gap in r²SCAN+U can be too wide as well as too narrow."], "caution": "Some of these results are doubtful; see the notes after them.", "structure": {"cell": {"a": 8.408}, "sites": [["Rb", "8c", 0.25, 0.25, 0.25], ["Ni", "4a", 0, 0, 0], ["F", "24e", 0.2117, 0, 0]], "relaxed_in": "r²SCAN+U (U = 2.4 eV on Ni)", "starting_structure": "a measured one from the Crystallography Open Database"}, "values": {"refractive_index_at_long_wavelengths": 1.58, "electronic_permittivity": 2.49, "refractive_index_at_589_nm": 1.61, "abbe_number": 26, "onset_of_direct_absorption_at_1_per_μm_eV": 4.86, "onset_above_band_gap_eV": 0.19, "onset_of_direct_absorption_at_10_per_μm_eV": 5.24, "direct_absorption_at_589_nm_per_μm": 0, "efficiency_of_an_ideal_solar_cell_0.5_μm_thick_by_direct_absorption_percent": 0.0}, "ground_state": {"method": "r²SCAN+U", "program": "dft", "energy_above_hull_meV_per_atom": 0, "magnetic_order": "none"}, "notes_on_the_results": {"notes": ["The shift to HSE06's gap, of 1.67 eV, is probably set by d or f levels. It would then be false for the other transitions, and this spectrum far from the real one.", "Every transition is moved up by 1.67 eV, which makes the least direct gap 4.68 eV, as in HSE06. That is also its band gap, to within 0.02 eV.", "The transition across r²SCAN+U's least direct gap, at X, is forbidden or nearly so: its Kane energy 2|p|²/m is under 0.01 eV. The first transition at that point whose mean Kane energy is 1 eV or more lies 2.23 eV higher.", "Up to 12 eV, the mean ε₂, smoothed, has peaks of 5.8 at 5.4 eV and 11 at 7.1 eV.", "If this gap lies between the filled and the empty d levels of Ni, HSE06 may overstate it, since in pyrite it sets such levels over 1 eV farther apart than GW does (Zhang and Jiang, 2021, Front. Chem. 9, 747972). The onsets would then be too high, and the index too low."], "on_the_method": {"known_error": "In our test on pyrite, in which so large a shift was set by d levels, this method put the edge of absorption over 1 eV too high."}}, "run_times": {"this_property": ["HSE06 single point (9 atoms, 4×4×4 k-mesh): 11 s on 16 vCPUs (AMD EPYC).", "r²SCAN+U single point with independent-particle optics, 2 runs (9 atoms, 7×7×7 k-mesh): 10 s (1 k-point for the optics, 21 empty bands) and 67 s (36 empty bands) on 4 vCPUs (AMD EPYC).", "Together these used 8.1 vCPU-minutes."]}}